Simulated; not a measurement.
{"formula": "LaNiRhAsP", "space_group": "P4/nmm", "property": "Bader charges", "method": {"name": "r²SCAN, with Bader's analysis of the density", "program": "our DFT code", "known_error": "In our tests on over 100 crystals, our DFT code's and VASP's mean charges of an element differed by 0.01 e in the median, and by about 0.3 e at most, in perchlorates, where our DFT code's match a calculation with all the electrons."}, "notes": ["A Bader charge is not an oxidation state: in a salt it's usually smaller, and in an alloy it also counts how the atoms share the space.", "Our own script averages the atoms' charges, and gives any maximum of the density on a bond between two like atoms of a non-metal or metalloid to those atoms.", "Electrons between the atoms, as in an electride, count as an atom's unless the density has a maximum there."], "caution": "The crystal's structure or ground state is in some doubt; see the notes after the results.", "values": {"mean_charges_e": {"La": 1.58, "Ni": -0.15, "Rh": -0.31, "As": -0.5, "P": -0.61}, "mean_basin_volumes_Å3": {"La": 19.6, "Ni": 12.7, "Rh": 16.9, "As": 17.9, "P": 16.9}}, "structure": {"origin_choice": 2, "cell": {"a": 4.193, "c": 9.564}, "sites": [["La", "2c", 0.25, 0.25, 0.2525], ["Ni", "2c", 0.25, 0.25, 0.6234], ["Rh", "2a", 0.75, 0.25, 0], ["As", "2b", 0.75, 0.25, 0.5], ["P", "2c", 0.25, 0.25, 0.8629]], "relaxed_in": "r²SCAN", "starting_structure": "a calculated one from the Open Quantum Materials Database"}, "ground_state": {"method": "r²SCAN", "program": "our DFT code", "energy_above_hull_meV_per_atom": 86, "magnetic_order": "antiferromagnetic", "kind_of_order_is_decided_in_this_method": false}, "notes_on_the_results": {"notes": ["The remaining notes are on the crystal's structure and ground state.", "The magnetic order is undecided, since the lowest states are too close to rank with confidence. DFT often gives a metal weak moments that the real one lacks, so this one's may not be real."]}, "run_times": {"this_property": ["Our DFT code, r²SCAN single point with Bader charges (20 atoms, 288 k-points, spin-polarised): 40 s on 16 vCPUs (AMD EPYC)."]}}